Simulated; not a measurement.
{"formula": "SiO2", "space_group": "C2/c", "property": "orbital make-up of the electronic states", "method": {"name": "r²SCAN, with Löwdin's projections of the states", "program": "our DFT code", "known_error": "In our tests on 61 crystals, our DFT code and VASP agreed within 0.05 eV on a centre and 1 point on a share nine times in ten, but another choice of orbitals often changes a share by 10 to 60% of itself, and typically moves a centre by 0.1 eV, or by 0.3 for an early metal's d and 0.7 for a metal's p."}, "notes": ["Our DFT code projects the states on free atoms' orbitals, made orthogonal by Löwdin's method, and our own script averages over energy, so counts and shares are approximate.", "A shell's centre is the mean energy of the middle 80% of its filled states, over all its element's atoms, and its marks are the means around their 10% and 90% points. Its count includes its share of the bonds, so a formally empty shell has one too.", "What a shell has below the lowest energy that is counted, as in the 2s bands of N, O and F, is left out, so its count can be short.", "Energies are from the valence-band top, and states are counted down to −12 eV. A shell may have gaps between its marks, so its centre is a mean and needn't be a level. Weight in a distant band can pull a mark far out, and the centre too.", "The shares of the highest filled and the lowest empty state are means over any states that are degenerate with them. Those within 0.3 eV can differ, since a flatter band nearby can outweigh that state.", "The remaining notes are on the crystal's structure and ground state.", "The measured crystal that matches it was made under high pressure, and may be only metastable at normal pressure.", "A real form can lie above another if it is made at high pressure or temperature. DFT can also misrank two forms, as r²SCAN puts rutile above anatase, and hcp Co above bcc.", "The gap in r²SCAN is typically 20 to 30% too narrow, by our tests."], "caution": "Some of these results are doubtful; see the notes after them.", "values": {"filled_shells": {"Si 3p": {"electrons_per_atom": 0.9, "centre_eV": -4.76, "lower_mark_eV": -6.9, "upper_mark_eV": -1.9}, "O 2p": {"electrons_per_atom": 5.2, "centre_eV": -2.82, "lower_mark_eV": -6.8, "upper_mark_eV": -0.6}}, "shares_within_0.3_eV_of_the_valence_band_top_percent": {"O 2p": 98, "the rest": 1}, "shares_within_0.3_eV_of_the_conduction_band_bottom_percent": {"Si 3p": 5, "O 2p": 3, "the rest": 92}, "shares_of_the_highest_filled_state_percent": {"O 2p": 99, "the rest": 1}, "shares_of_the_lowest_empty_state_percent": {"O 2p": 2, "the rest": 98}}, "structure": {"cell": {"a": 7.148, "b": 12.396, "c": 7.134, "beta": 119.56}, "sites": [["Si", "8f", 0.1822, 0.1415, 0.0725], ["Si", "8f", 0.216, 0.4081, 0.4588], ["O", "4c", 0.25, 0.25, 0], ["O", "4e", 0, 0.3659, 0.25], ["O", "8f", 0.0759, 0.1261, 0.5606], ["O", "8f", 0.209, 0.4617, 0.977], ["O", "8f", 0.2343, 0.3536, 0.6721]], "relaxed_in": "r²SCAN", "starting_structure": "a measured one from the Crystallography Open Database"}, "ground_state": {"method": "r²SCAN", "program": "our DFT code", "energy_above_hull_meV_per_atom": 14, "magnetic_order": "none"}, "notes_on_the_results": {"notes": ["The rest of the states lies in shells that aren't named, such as most elements' outer s, or in no orbital, as between the atoms. At the conduction-band bottom it is so large that the named shells are a poor description.", "The remaining notes are on the crystal's structure and ground state.", "The crystal lies 14 meV per atom above another structure of this formula, a measured one (COD 9005017) in space group P3_221."]}, "run_times": {"this_property": ["Our DFT code, r²SCAN single point with density of states (24 atoms, 100 k-points, 900-point k-mesh for the density of states): 37 s on 16 vCPUs (AMD EPYC)."]}}